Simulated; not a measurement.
{"formula": "LiBa3IrO6", "space_group": "C2/c", "property": "orbital make-up of the electronic states", "method": {"name": "r²SCAN, with Löwdin's projections of the states", "program": "our DFT code", "known_error": "In our tests on 61 crystals, our DFT code and VASP agreed within 0.05 eV on a centre and 1 point on a share nine times in ten, but another choice of orbitals often changes a share by 10 to 60% of itself, and typically moves a centre by 0.1 eV, or by 0.3 for an early metal's d and 0.7 for a metal's p."}, "notes": ["Our DFT code projects the states on free atoms' orbitals, made orthogonal by Löwdin's method, and our own script averages over energy, so counts and shares are approximate.", "A shell's centre is the mean energy of the middle 80% of its filled states, over all its element's atoms, and its marks are the means around their 10% and 90% points. Its count includes its share of the bonds, so a formally empty shell has one too.", "What a shell has below the lowest energy that is counted, as in the 2s bands of N, O and F, is left out, so its count can be short.", "Energies are from the valence-band top, and states are counted down to −12 eV, or −17 for Ba 5p. A shell may have gaps between its marks, so its centre is a mean and needn't be a level. Weight in a distant band can pull a mark far out, and the centre too.", "The shares of the highest filled and the lowest empty state are means over any states that are degenerate with them. Those within 0.3 eV can differ, since a flatter band nearby can outweigh that state.", "The rest of the states lies in shells that aren't named, such as most elements' outer s, or in no orbital, as between the atoms. Most metals' empty p shells aren't projected on, so their neighbours' counts and shares take in part of that weight.", "The empty d shell of Ba is projected on for the shares, and not for the counts.", "The d shell of Ba is wide enough to take in part of the neighbours' states, so its weight in the filled states can be too high.", "These states are calculated without spin–orbit coupling, which would split Ba 5p and Ir 5d.", "The remaining notes are on the crystal's structure and ground state.", "The magnetic orders were compared without spin–orbit coupling, which is strong on Ir, and can change which is lowest.", "r²SCAN can choose the wrong magnetic order, or give one to a crystal that really has none."], "caution": "The crystal's structure or ground state is in some doubt; see the notes after the results.", "structure": {"cell": {"a": 9.511, "b": 10.145, "c": 7.099, "beta": 93.5}, "sites": [["Li", "4e", 0, 0.7359, 0.25], ["Ba", "4e", 0, 0.3941, 0.25], ["Ba", "8f", 0.1834, 0.0721, 0.3971], ["Ir", "4c", 0.25, 0.25, 0], ["O", "8f", 0.0788, 0.1591, 0.0552], ["O", "8f", 0.1312, 0.4051, 0.9096], ["O", "8f", 0.2205, 0.1845, 0.7305]], "relaxed_in": "r²SCAN", "starting_structure": "a calculated one from the Open Quantum Materials Database"}, "values": {"filled_shells": {"Ba 5p": {"electrons_per_atom": 5.8, "centre_eV": -11.91, "lower_mark_eV": -12.4, "upper_mark_eV": -10.6}, "Ir 5d": {"electrons_per_atom": 6.3, "centre_eV": -4.32, "lower_mark_eV": -6.2, "upper_mark_eV": -0.3}, "O 2p": {"electrons_per_atom": 5.1, "centre_eV": -2.97, "lower_mark_eV": -5.6, "upper_mark_eV": -1.4}}, "shares_within_0.3_eV_of_the_valence_band_top_percent": {"Ir 5d": 48, "O 2p": 43, "Ba 5d": 5, "the rest": 4}, "shares_within_0.3_eV_of_the_conduction_band_bottom_percent": {"Ir 5d": 53, "O 2p": 38, "Ba 5d": 6, "the rest": 3}, "shares_of_the_highest_filled_state_percent": {"Ir 5d": 48, "O 2p": 45, "Ba 5d": 4, "the rest": 4}, "shares_of_the_lowest_empty_state_percent": {"Ir 5d": 54, "O 2p": 33, "Ba 5d": 9, "the rest": 4}}, "ground_state": {"method": "r²SCAN", "program": "our DFT code", "energy_above_hull_meV_per_atom": 0, "magnetic_order": "antiferromagnetic", "kind_of_order_is_decided_in_this_method": false}, "notes_on_the_results": {"notes": ["The highest energy at which Ba 5p holds most of the states is −11.35 eV, and the next band begins 4.95 eV above that.", "The remaining notes are on the crystal's structure and ground state.", "The crystal's relaxation began in space group R-3c with 22 atoms in the primitive cell, and didn't keep that symmetry.", "Against the structure on which the magnetic orders were first compared, the lowest one's relaxation strains the crystal by up to 1.7% and shifts atoms by up to 0.14 Å.", "Without a U, the gap in r²SCAN of a compound with moments on an open d shell can be several times too narrow.", "By the formula's charges, its Ir has four 5d electrons, and in an octahedron spin–orbit coupling usually leaves such an ion with no moment (J = 0). So the real crystal may well have no moments on Ir, and no order of them. In our tests K₂OsBr₆ and Ba₂YIrO₆ kept their moments even with the coupling, though both are really non-magnetic (Warzanowski et al., doi:10.1103/PhysRevB.108.125120, 2023; and Hammerath et al., arXiv:1707.06027, 2017)."]}, "run_times": {"this_property": ["Our DFT code, r²SCAN single point with density of states, 2 runs (44 atoms, 36 k-points, 288-point k-mesh for the density of states, spin-polarised): 12 to 13 min each on 16 vCPUs (Intel Xeon).", "Of these, the runs added for the analysis of the shells (methods run: r²SCAN) used 3.3 vCPU-hours.", "Of these, the runs added for the analysis of the band edges (methods run: r²SCAN) used 3.3 vCPU-hours.", "A calculation may also rest on runs that weren't added for it."]}}